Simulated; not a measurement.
{"formula": "LiAg2BrCl2", "space_group": "Cmc2_1", "property": "spin–orbit splittings at the band edges", "method": {"name": "r²SCAN with spin–orbit coupling", "program": "dft", "known_error": "In our tests on 11 semiconductors with no atom heavier than tellurium, r²SCAN's split-off energies were typically 5% under the measured ones (in Carrier and Wei, arXiv:cond-mat/0403409), while its gaps are usually too narrow, and its spin splittings have had only one test against measurement (Sakano et al., arXiv:1205.3005)."}, "notes": ["The bands, and so the gap, were made self-consistent with spin–orbit coupling, with no atom moved.", "Coordinates of k are in the reciprocal axes of the conventional cell.", "The remaining notes are on the crystal's structure and ground state.", "r²SCAN+rVV10 puts Cu's and Ag's filled d levels too high, so such a compound's gap is typically 1 to 2 eV too narrow, and can close."], "caution": "The crystal's structure or ground state is in some doubt; see the notes after the results.", "values": {"r²SCAN_gap_without_the_coupling_eV": 2.38, "r²SCAN_gap_with_the_coupling_eV": 2.32, "valence_top_at": "near k = (0, 0.44, 0)", "conduction_bottom_at": "Γ", "valence_spin_splitting_meV": 65, "conduction_spin_splitting_meV": 0, "conduction_spin_splitting_coefficient_α_eV_Å": 0.07}, "structure": {"cell": {"a": 11.269, "b": 7.212, "c": 7.004}, "sites": [["Li", "4a", 0, 0.2091, 0], ["Ag", "8b", 0.1361, 0.3023, 0.4356], ["Br", "4a", 0, 0.101, 0.6646], ["Cl", "8b", 0.169, 0.3651, 0.085]], "relaxed_in": "r²SCAN+rVV10", "starting_structure": "a calculated one from the Alexandria database"}, "ground_state": {"method": "r²SCAN+rVV10", "program": "dft", "energy_above_hull_meV_per_atom": 82, "magnetic_order": "none"}, "notes_on_the_results": {"notes": ["Without the coupling, neither edge is a threefold level that lies clear of the other bands, so no split-off energy is given.", "Spins at the valence edge: the band's two branches lie 65 meV apart, with their spins along [1 0 0]. The edge is a valley away from the k-points at which time reversal makes them meet, so it has no linear coefficient. Of such points the band comes nearest to the edge at Γ, 80 meV lower, near which its branches part by 2αk, with α of 0.22 eV Å along [0 1 0], 0.06 along [1 0 0], and next to nothing at right angles to both.", "Spins at the conduction edge: the band's two branches lie within 1 meV of each other. Near Γ they part by 2αk, with a linear coefficient α of 0.07 eV Å along [1 0 0], 0.05 along [0 1 0], and next to nothing at right angles to both. The spins circle round the point at right angles to k, in Rashba's pattern. Their component along any one axis makes up at most 62% of their squared length, with each direction of k weighted by its splitting squared. Rashba's pattern makes up 98% of the spins' squared length, with the same weights.", "The remaining notes are on the crystal's structure and ground state.", "The crystal's relaxation moved far from the starting structure."]}, "run_times": {"this_property": ["r²SCAN single point, 2 runs (12 atoms): 12 s (36 k-points) and 31 s (150 k-points) on 4 vCPUs (Intel Xeon).", "r²SCAN single point with band energies, 3 runs (12 atoms, 36 k-points): from 19 s (bands at 12 k-points) to 39 s (bands at 56 k-points) on 4 vCPUs (Intel Xeon), summing to 80 s.", "r²SCAN+SOC single point with band energies (12 atoms, 36 k-points, with a search for the band edges over many further k-points): 53 s on 16 vCPUs (Intel Xeon).", "Together these used 22 vCPU-minutes."]}}